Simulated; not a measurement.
{"formula": "Ta4Cr3Fe", "space_group": "Pmmm", "property": "optical response and colour of a metal", "method": {"name": "r²SCAN", "program": "dft", "known_error": "In our tests on 21 metals, its reflectance near 633 nm missed the measured one by 4 percentage points in the median, but by 19 to 28 in copper, TiN and AuAl₂, and in an earlier test by 38 in VN."}, "notes": ["The spectrum is that of independent particles, without local fields or spin–orbit coupling. The free electrons' damping isn't calculated, but taken as 0.1 eV. The transitions between bands are smeared by 0.1 eV, and their lifetimes, which would smooth peaks and dips, are left out.", "A reflectance is a flat surface's at normal incidence, and the colour is that of its mirror reflection in daylight. They and ε are means over polarisations. The film is free-standing and has that mean ε, and the sunlight is AM1.5G. The sphere is far smaller than the wavelength, and a value for a range is a mean over photon energy.", "These are the figures of the magnetic order that is given, and can change much with that order. The plasma energy and colour can be far off if the moments are false.", "The lowest plasmon is taken as the first energy at which ε₁ rises through zero with an ε₂ under 2, or under 5 if that zero is sharp. The strongest peak of energy loss can lie far higher. Over 8 eV ε₁ often grazes zero, so the plasmon can be many eV wide, and another zero could have counted. Its energy hasn't been tested against measurement.", "The remaining notes are on the crystal's structure and ground state.", "r²SCAN puts the magnetic metals Cr, Fe and Co too low in energy beside many of their compounds, so one that has been made can seem unstable, most of all where that element is among its competing phases.", "r²SCAN can give a metal moments that are too large, or that the real one lacks, and can choose the wrong order."], "structure": {"cell": {"a": 3.083, "b": 4.355, "c": 8.689}, "sites": [["Ta", "1a", 0, 0, 0], ["Ta", "1c", 0, 0, 0.5], ["Ta", "2r", 0, 0.5, 0.2529], ["Cr", "1f", 0.5, 0.5, 0], ["Cr", "2s", 0.5, 0, 0.2518], ["Fe", "1h", 0.5, 0.5, 0.5]], "relaxed_in": "r²SCAN", "starting_structure": "a calculated one from the Alexandria database"}, "values": {"unscreened_plasma_energy_of_free_electrons_eV": 4.84, "least_unscreened_plasma_energy_over_polarisations_eV": 4.4, "polarisation_of_plasmon_and_onset": "along a", "lowest_plasmon_eV": 22.51, "interband_onset_eV": null, "reflectance_percent": {"450 nm": 56, "550 nm": 55, "633 nm": 53, "650 nm": 53}, "permittivity_at_633_nm": {"ε1": 12, "ε2": 26}, "interband_ε2": {"0.5 eV": 51, "0.75 eV": 41, "1 eV": 31, "1.25 eV": 23, "1.5 eV": 22, "2 eV": 26, "3 eV": 26, "5 eV": 16}, "colour_CIELAB": {"L*": 79, "a*": -1, "b*": -1, "C*": 2}, "sunlight_absorbed_by_an_opaque_piece_percent": 42, "daylight_through_a_10_nm_film_percent": 15, "width_of_hyperbolic_range_eV": 0.0, "absorption_of_a_small_sphere_in_water_um2_per_um3": {"400 to 700 nm": 8.5, "700 to 1350 nm": 5.0}, "mean_interband_ε2_from_800_to_2500_nm": 32}, "ground_state": {"method": "r²SCAN", "program": "dft", "energy_above_hull_meV_per_atom": 68, "magnetic_order": "ferrimagnetic"}, "notes_on_the_results": {"notes": ["The free electrons' plasma energy is 4.84 eV (5.3 along a, 4.8 along b and 4.4 along c). The plasmon is given for light polarised along a, where the crystal conducts best. That polarisation's ε₁ first rises through zero at 1.23 eV, but with an ε₂ of 28 that is too damped to count as a plasmon. The lowest zero that is sharp, or has little loss, is the plasmon at 22.51 eV.", "Up to 8 eV, the mean ε₂ of the transitions between bands has a local peak of 30 at 2.4 eV. For light polarised along a, the ε₂ of the transitions between bands is already over 1 at 0.3 eV, the lowest energy that is looked at, so no onset is given. A clear window, in which it stays under 1 just above the plasmon, is looked for only where the plasmon lies under 5 eV.", "The absorption of a small sphere of it in water has no strong, clear peak between 0.5 and 5 eV, but rises to 34 μm² per μm³ by 5 eV. The sphere's plasmon needs ε₁ near −3.5 and a small ε₂.", "From 3.08 eV to 3.20 eV, ε₁ is negative for one polarisation and positive for another, and that is the widest of several such stretches. But to count as hyperbolic it has to be larger in size than ε₂ in both, and no such range is 0.05 eV wide. Within that stretch it comes nearest at 3.11 eV, where ε is 0.24 + 24i along a, −0.26 + 25i along b and −0.19 + 24i along c."]}, "run_times": {"this_property": ["r²SCAN single point with independent-particle optics (8 atoms, 704 k-points, 352-point k-mesh for the optics, 135 bands, k·p interpolation between the k-points, spin-polarised): 54 s on 16 vCPUs (AMD EPYC)."]}}